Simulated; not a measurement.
{"formula": "ZnGa2Te3Se", "space_group": "P1", "property": "spin–orbit splittings at the band edges", "method": {"name": "r²SCAN with spin–orbit coupling", "program": "dft", "known_error": "In our tests on 11 semiconductors with no atom heavier than tellurium, r²SCAN's split-off energies were typically 5% under the measured ones (in Carrier and Wei, arXiv:cond-mat/0403409), while its gaps are usually too narrow, and its spin splittings have had only one test against measurement (Sakano et al., arXiv:1205.3005)."}, "notes": ["The bands, and so the gap, were made self-consistent with spin–orbit coupling, with no atom moved.", "Coordinates of k are in the reciprocal axes of the conventional cell.", "The remaining notes are on the crystal's structure and ground state.", "The gap in r²SCAN+rVV10 is typically 20 to 30% too narrow, by our tests.", "With spin–orbit coupling a gap in r²SCAN+rVV10 is usually too narrow, so it needn't be nearer the real one than the gap without."], "values": {"r²SCAN_gap_without_the_coupling_eV": 1.41, "r²SCAN_gap_with_the_coupling_eV": 1.2, "valence_top_at": "near k = (0.01, −0.01, 0)", "conduction_bottom_at": "near k = (0.49, 0.5, −0.49)", "valence_split_off_energy_eV": 0.74, "valence_spin_splitting_meV": 6, "valence_spin_splitting_coefficient_α_eV_Å": 0.29, "conduction_spin_splitting_meV": 11, "conduction_spin_splitting_coefficient_α_eV_Å": 0.44}, "structure": {"cell": {"a": 5.868, "b": 5.879, "c": 7.085, "alpha": 114.37, "beta": 113.48, "gamma": 90.86}, "sites": [["Zn", "1a", 0, 0, 0], ["Ga", "1a", 0.5206, 0.5226, 0.0012], ["Ga", "1a", 0.7549, 0.2819, 0.5158], ["Te", "1a", 0.1411, 0.121, 0.735], ["Te", "1a", 0.3788, 0.88, 0.2753], ["Te", "1a", 0.9136, 0.4189, 0.2733], ["Se", "1a", 0.6231, 0.6417, 0.7478]], "relaxed_in": "r²SCAN+rVV10", "starting_structure": "a calculated one from the Open Quantum Materials Database"}, "ground_state": {"method": "r²SCAN+rVV10", "program": "dft", "energy_above_hull_meV_per_atom": 12, "magnetic_order": "none"}, "notes_on_the_results": {"notes": ["Without the coupling, the valence edge at Γ has three levels within 258 meV. With it, the second pair of levels there lies 141 meV lower than the first, and the third 837 meV lower. That fits one threefold level which the crystal field has split, with a split-off energy of 740 meV, though the levels' orbitals weren't examined.", "Without the coupling, the conduction edge isn't a threefold level that lies clear of the other bands, so it gets no split-off energy.", "Spins at the valence edge: the band's two branches lie 5.9 meV apart. The edge lies 0.016 Å⁻¹ from Γ, where time reversal makes them meet, and under 1 meV higher than the band there. Near Γ they part by 2αk, with a linear coefficient α of 0.29 eV Å roughly along [3 0 −1], 0.11 roughly along [1 3 1], and next to nothing at right angles to both. The edge's offset is partly in a direction with less splitting, and parts the levels only as 0.010 Å⁻¹ would at the largest α. The spins keep mostly to one axis, roughly along [1 0 1]. Their component along it makes up 99% of their squared length, with each direction of k weighted by its splitting squared. But the spin–orbit field that splits the branches keeps less to one axis than the spins do, since they follow it more fully along some axes than along others. The field's share, which is the largest α² over the sum of α² along α's three principal axes, is 86%, and counts as the overall share. Rashba's pattern makes up 49% of the spins' squared length, with the same weights.", "Spins at the conduction edge: the band's two branches lie 11 meV apart. The edge lies 0.013 Å⁻¹ from the zone-boundary point k = (0.5, 0.5, −0.5), where time reversal makes them meet, and 2.2 meV lower than the band there. Near that point they part by 2αk, with a linear coefficient α of 0.44 eV Å roughly along [3 −1 −2], 0.29 roughly along [1 3 1], and 0.10 at right angles to both. The spins circle round the point at right angles to k, in Rashba's pattern. Their component along any one axis makes up at most 67% of their squared length, with each direction of k weighted by its splitting squared. Rashba's pattern makes up 86% of the spins' squared length, with the same weights."]}, "run_times": {"this_property": ["r²SCAN single point (7 atoms, 4×4×4 k-mesh): 17 s on 4 vCPUs (AMD EPYC).", "r²SCAN single point (7 atoms, 240 k-points): 14 s on 16 vCPUs (AMD EPYC).", "r²SCAN single point with band energies (7 atoms, 4×4×4 k-mesh, bands at 196 k-points): 17 s on 16 vCPUs (AMD EPYC).", "r²SCAN single point with band energies (7 atoms, 4×4×4 k-mesh, bands at 29 k-points): 22 s on 4 vCPUs (AMD EPYC).", "r²SCAN+SOC single point with band energies (7 atoms, 4×4×4 k-mesh, with a search for the band edges over many further k-points): 41 s on 16 vCPUs (AMD EPYC).", "Together these used 22 vCPU-minutes."]}}